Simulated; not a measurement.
{"formula": "Na2Sb4O7", "space_group": "C2/c", "property": "point defect", "of": {"defect": "Tb on Na's site"}, "method": {"name": "r²SCAN supercell at one k-point, searched from several starting structures in PBEsol, corrected for its size, and set against HSE06's band edges, with the 4f electrons of Tb held in the core, as many as Tb³⁺ has", "program": "VASP 6.6.1, with our DFT code for the band edges and the permittivity, and pydefect 0.10.1 for the correction", "known_error": "This sort of defect wasn't checked systematically, but donors' levels deeper than 0.1 eV were 0.4 eV from measured ones on average, and anion vacancies' 0.6 eV; any level at which the 4f shell of Tb gains or loses an electron is missing, and so is any charge that needs one; formation energies were 0.5 eV off for Schottky and Frenkel pairs, nearly all in halides, and a like calculation of neutral oxygen vacancies was 0.8 eV off."}, "notes": ["Charges from +2 to 0 were calculated, in a supercell of 52 atoms whose images lie 10.2 Å apart. There, at one mean-value k-point, away from Γ, VASP relaxed 14 defect structures with PBEsol, and then, with r²SCAN, the best at each charge that the defect held. A relaxation stops, often at its first step in the second functional, once it is predicted to gain under 4 meV more in the first or 8 meV in the second, and that gain is counted. One that runs out of steps may have up to 50 meV left. The size correction (after Kumagai and Oba) uses a static permittivity of 9 to 22 by axis.", "The competing phases have Tb only as trivalent, so a real phase with another valence could raise the defect's least cost.", "The remaining notes are on the crystal's structure and ground state.", "The gap in r²SCAN is typically 20 to 30% too narrow, by our tests."], "caution": "Some of these results are doubtful; see the notes after them.", "structure": {"cell": {"a": 11.259, "b": 16.712, "c": 5.688, "beta": 117}, "sites": [["Na", "8f", 0.0801, 0.0931, 0.0731], ["Sb", "8f", 0.1421, 0.2453, 0.682], ["Sb", "8f", 0.214, 0.4318, 0.2758], ["O", "4e", 0, 0.8044, 0.25], ["O", "8f", 0.1357, 0.1357, 0.4932], ["O", "8f", 0.2067, 0.3158, 0.0422], ["O", "8f", 0.1935, 0.0131, 0.8996]], "relaxed_in": "r²SCAN", "starting_structure": "a measured one from the Crystallography Open Database"}, "values": {"host_band_gap_eV": 4.04, "stable_charges": null, "transition_levels": [{"charges": "+2/+1", "above_valence_band_eV": null, "below_conduction_band_eV": null}, {"charges": "+1/0", "above_valence_band_eV": null, "below_conduction_band_eV": null}], "formation_energy_with_fermi_level_at_valence_band_top_eV": {"+2": -2.71, "+1": null, "0": 2.89}, "formation_energy_with_fermi_level_in_mid_gap_eV": null, "growth_for_these_energies": {"favours_the_defect": "most", "chemical_potentials_from_elements_at_0_K_eV": {"Tb": -6.32, "Na": -1.6}, "in_equilibrium_with": ["elemental Sb", "solid Na₃SbO₄ from the Materials Project", "solid Tb₃Sb₅O₁₂ from the Materials Project"]}, "unpaired_electrons_outside_4f_shells": {"+2": 0, "+1": 1, "0": 0}}, "ground_state": {"method": "r²SCAN", "program": "our DFT code", "energy_above_hull_meV_per_atom": 0, "magnetic_order": "none"}, "notes_on_the_results": {"notes": ["Aligned by the mean electrostatic potential, HSE06's valence-band top lies 0.45 eV below r²SCAN's, and its conduction-band bottom 0.24 eV above r²SCAN's, whose gap is 3.35 eV with the supercell's settings. These values leave out spin–orbit coupling, which hardly changes the ground state's gap. Unless it is said below, a deep level stays put while those edges move, so its depth changes by that edge's shift.", "The charges' crossing (+2/0) lies 2.80 eV above the valence-band top.", "At a charge of +2, it has 6 O at 2.28 to 2.43 Å, where Na had 5 O at 2.29 to 2.46 Å, and one O atom has moved 0.9 Å towards the defect's site. At a charge of 0, it has 6 O at 2.16 to 2.44 Å, where Na had 5 O at 2.29 to 2.46 Å, and one O atom has moved 1.3 Å towards the defect's site. At a charge of +1 the defect has the localised electron. 43% of its orbital is on one Sb, with 18% in all on two O and 8% on another Sb nearby. The first Sb's 3 bonds to O, of 1.95 to 2.05 Å, lengthen by between 0.04 and 0.31 Å. The Sb moves 0.22 Å relative to those neighbours. Another bond of 2.17 Å, between one O and one Sb, lengthens by 0.16 Å.", "The following capture's numbers are only for information, and aren't settled, since the energy of one of its two charges isn't. At a charge of +1 the defect can capture a hole from the valence-band top, which frees 2.45 eV. The atoms then move, by 5.2 amu^½ Å in mass-weighted distance, and give 1.19 eV to phonons, so the emission peaks at 1.25 eV. Of that relaxation, 0.36 eV is the correction for the cell's size, mostly for the ions' polarisation beyond it. The motion and its forces are only those within the cell. By the forces that set off that motion, the phonons' mean energy is 45 meV, and so the Huang–Rhys factor is 27. That makes the band 0.54 eV wide at half its height in the cold, and 0.65 eV at 300 K. The two states' parabolas cross 0.33 eV up, which is the classical barrier to capture without light. Any error in HSE06's gap passes into these energies.", "The 4f electrons of Tb are held in the core, so any band edge, level or trapping that they would bring is left out. No run was made at a negative charge, since the search stops where PBEsol shows no level of the defect's own for more electrons, so such a state isn't ruled out.", "At a charge of +1 the electron is loosely trapped. In our tests such ones came out up to 1.1 eV deeper than in HSE06, so that charge's energy and levels aren't settled. That charge may be the lowest in mid-gap, so the energy there isn't settled.", "These numbers aren't settled, and are only for information. The charges that came out stable are +2, +1 and 0. With the Fermi level at the valence-band top, the formation energy came out at −0.26 eV at a charge of +1. A localised carrier's energy is from an orbital of the distorted cell without it, and moves with its band edge from r²SCAN to HSE06. Counted from the valence-band top, the runs put the level (+2/+1) at 2.45 eV and the level (+1/0) at 3.15 eV. In mid-gap the formation energy came out at 1.33 eV.", "O₂ is taken as no richer than at 1000 K and 1 bar, and all else is at 0 K. With the Fermi level less than 1.35 eV above the valence-band top its energy is below zero, so it would form until it had pushed the Fermi level back.", "Only the nearest neighbours are listed, so longer bonds may be left out. HSE06 often makes so wide a gap too narrow, by a few tenths of an eV or, in the widest, by over 2 eV, so levels may lie further from one edge or both than is given, and one just inside the true gap may be missed. The edges' error also passes into the formation energies of charged states, and of those with a shallow or localised carrier."]}, "run_times": {"this_property": ["Our DFT code, r²SCAN single point (26 atoms, 24 k-points): 17 s on 4 vCPUs (Intel Xeon).", "Our DFT code, HSE06 single point with band energies (26 atoms, 18 k-points, bands at 3 k-points): 2.5 min on 16 vCPUs (Intel Xeon).", "Our DFT code, r²SCAN single point with band energies (26 atoms, 45 k-points, bands at 4 k-points): 13 s on 16 vCPUs (Intel Xeon).", "Our DFT code, r²SCAN DFPT Γ-point phonons, permittivity and Born charges with their ground state (26 atoms, 24 k-points, further k-points of its own for the field's response): 2.4 min on 16 vCPUs (Intel Xeon).", "pydefect, finite-size charge corrections, 22 runs: 1 to 3 s each on 4 vCPUs (AMD EPYC), summing to 49 s.", "Its runs, timed or not, include those on the perfect crystal, and any on an element, but not those behind its hull of competing phases."]}}